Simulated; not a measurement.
{"formula": "ZrCoSb", "space_group": "F-43m", "property": "the elastic constants, and the bulk, shear and Young's moduli", "method": {"name": "small strains, starting from the crystal as relaxed in r²SCAN+D4", "program": "our DFT code", "run_in": "r²SCAN+D4", "as_run": ["Our DFT code strained the relaxed crystal, in r²SCAN+D4."], "in_general": "The cell is strained slightly along each independent direction, its atoms are relaxed, and the elastic constants are read from the stresses, in the ground state's own method and magnetic order. The moduli are Hill's means for a dense polycrystal at 0 K. They say how a perfect crystal gives at first, and nothing of when it yields or breaks. Our DFT code, VASP or ABINIT gives the forces and stresses, and our own scripts fit the constants to them. Outside our DFT code they also relax the atoms, and they correct VASP's stress for its cutoff."}, "notes": ["Our DFT code strained the relaxed crystal, in r²SCAN+D4."], "values": {"bulk_modulus_in_GPa": 149, "shear_modulus_in_GPa": 88, "Young's_modulus_in_GPa": 220}, "structure": {"cell": {"a": 6.051}, "sites": [["Zr", "4a", 0, 0, 0], ["Co", "4c", 0.25, 0.25, 0.25], ["Sb", "4b", 0.5, 0.5, 0.5]], "relaxed_in": "r²SCAN+D4", "starting_structure": "a calculated one from the Open Quantum Materials Database"}, "notes_on_the_results": {"notes": ["Elastic constants in GPa (atoms relaxed under strains of about 1%): C₁₁ = 299, C₁₂ = 73.8, C₄₄ = 74.3.", "A polycrystal, by Hill's mean: bulk modulus 149 GPa, shear modulus 87.8 GPa, Young's modulus 220 GPa, Poisson's ratio 0.25.", "A scan of these strained cells with the program dftd4 found no sharp step in D4."]}, "run_times": {"this_calculation": ["Our DFT code, r²SCAN+D4 relaxation in a fixed cell for the elastic constants, 3 runs (3 atoms, 7×7×7 k-mesh): from 3 s (1 step) to 9 s (3 steps) on 4 vCPUs, summing to 18 s.", "dftd4, D4 dispersion coefficients under strain (3 atoms): 1 s on 4 vCPUs (Intel Xeon).", "Together these used 76 vCPU-seconds."]}}